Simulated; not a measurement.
{"formula": "SrMg3Ni", "space_group": "Pm-3m", "property": "relaxed structure and formation energy", "method": {"name": "r²SCAN", "program": "dft", "known_error": "On alloys and other crystals with few anions or none in our tests, it missed measured formation enthalpies by 0.05 eV per atom and volumes by 1.5% on average. Its competing phases and elements may have used any of our builds. Put on one zero, their energies agreed within 0.13 meV per atom in nine of ten, but about one magnetic run in fifty ended in another state."}, "notes": ["A learned potential took the relaxation's first steps, and DFT finished it. No distortion of lower symmetry was looked for, except any that an order of spins or orbitals brings, so the crystal may be unstable against one.", "The hull is built from a list of measured and predicted phases of these elements, in the same method. Most of those were relaxed by a learned potential and then loosely by DFT, which in a few left the potential's cell as it was.", "In our tests the cohesive energies of 22 transition metals missed by 0.4 eV per atom on average, and a compound carries its elements' errors in proportion.", "The states at the Fermi level are averaged over about 0.1 eV.", "Our list of phases has no other structure of this formula, so none was compared."], "values": {"formation_energy_eV_per_atom": -0.042, "energy_above_hull_meV_per_atom": 82, "cohesive_energy_eV_per_atom": 2.36, "band_gap_eV": 0.0, "states_at_fermi_level_per_eV_per_atom": 0.49, "unenhanced_sommerfeld_coefficient_mJ_per_K2_per_mol_of_atoms": 1.15, "density_g_per_cm3": 2.95, "volume_Å3_per_atom": 24.71, "magnetic_order": "none", "dimensions_of_bonding": 3, "is_polar": false, "nearest_neighbours_Å": {"Mg–Ni": 2.49, "Sr–Mg": 3.52}, "neighbours": {"Sr": "12 Mg at 3.52 Å [cuboctahedron]", "Mg": "2 Ni at 2.49 Å (180° apart), 4 Sr at 3.52 Å and 8 Mg at 3.52 Å", "Ni": "6 Mg at 2.49 Å [octahedron]"}, "lowest_mixture_of_other_formulas": [{"formula": "SrMg2", "space_group": "P6_3/mmc", "share_of_atoms": 0.6, "formation_energy_eV_per_atom": -0.111, "structure_is_from": "the Materials Project"}, {"formula": "Mg2Ni", "space_group": "P6_222", "share_of_atoms": 0.2, "formation_energy_eV_per_atom": -0.123, "structure_is_from": "the Materials Project"}, {"formula": "MgNi2", "space_group": "P6_3/mmc", "share_of_atoms": 0.2, "formation_energy_eV_per_atom": -0.167, "structure_is_from": "the Materials Project"}], "energy_above_that_mixture_meV_per_atom": 82}, "structure": {"cell": {"a": 4.981}, "sites": [["Sr", "1a", 0, 0, 0], ["Mg", "3c", 0, 0.5, 0.5], ["Ni", "1b", 0.5, 0.5, 0.5]], "relaxed_in": "r²SCAN", "before_relaxation": {"source": "a calculated one from the Alexandria database", "space_group": "Pm-3m", "cell": {"a": 5.006}, "sites": [["Sr", "1a", 0, 0, 0], ["Mg", "3c", 0, 0.5, 0.5], ["Ni", "1b", 0.5, 0.5, 0.5]]}}, "notes_on_the_results": {"notes": ["The formation energy is relative to fcc Sr (ferromagnetic in r²SCAN, unlike the real metal; the moments lower that metal by about 8 meV per Sr atom), hcp Mg and ferromagnetic fcc Ni.", "No lower state came from starting with parallel or opposed spins."]}, "run_times": {"relaxation_and_ground_state": ["The learned potential PET-OMat, first guess at the structure, which DFT may not use (5 atoms): 9 s on 4 vCPUs (Intel Xeon).", "r²SCAN single point, 9 runs: from 5 s (5 atoms, 256 k-points, light settings) to 17 s (10 atoms, 128 k-points, spin-polarised, light settings) on 4 vCPUs (AMD EPYC), summing to 85 s.", "r²SCAN relaxation (5 atoms, 500 k-points, 4 steps): 11 s on 4 vCPUs (AMD EPYC).", "r²SCAN single point with band energies (5 atoms, 500 k-points, bands at 100 k-points): 10 s on 4 vCPUs (AMD EPYC).", "Together these used 7.7 vCPU-minutes."]}}